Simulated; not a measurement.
{"molecule": "CoOBr", "what": "The cross section and rate for the ionisation of bromooxocobalt by electrons, with its polarisability, in the gas", "formula": "BrCoO", "about": "Each species is calculated as one molecule in vacuum, in its lowest form found. Molecules are chosen to fill series, and some have never been made.", "series": ["The ions of MOBr, in the gas", "The ions of Co(O)X, in the gas", "The ions of CoOBrₙ, in the gas"], "method": {"structure": "The lowest form found of the neutral, a quintet, from starts that the learned potential OrbMol-v2 proposed. It was relaxed in ωB97X-D3(BJ), in PySCF.", "cross_section": "The binary-encounter-Bethe (BEB) model of Kim and Rudd (Phys. Rev. A 50, 3954), a formula with no fitted constant, on the binding and kinetic energies of Hartree–Fock orbitals from PySCF 2.15.1. Those are in def2-TZVP. The level with the largest share (92%) of the orbital that ωB97X-D3(BJ)'s ion lacks is moved to ωB97M-V's vertical ionisation energy, as is any that lies above that, and the others keep Hartree–Fock's energies, which are often too deep. The rates depend strongly on those levels, so they're rougher than the peak. It's the total over all the ions that a collision gives, but leaves out excitation followed by autoionisation. Orbitals of like energies are listed together. Atoms beyond Ne have that basis uncontracted, and SBKJC core potentials, after Huo and Kim (Chem. Phys. Lett. 319, 576). Ionisation from those cores is left out.", "on_G₀W₀'s_levels": "The same sum, on ωB97X-D3(BJ)'s orbitals in that basis, with their binding energies from PySCF's G₀W₀ (density-fitted, by analytic continuation), and with no level moved. Each estimates a band of the photoelectron spectrum, without spin–orbit coupling, though beyond about 20 eV a real band often breaks up into satellites. Levels that DFT puts deeper than 40 eV only keep DFT's energies, and are marked so. A level's make-up is Löwdin's, in the free atoms' orbitals. Each spin has levels of its own, which only roughly stand for the ion's multiplets.", "dipole_and_polarisability": "ωB97M-V without its VV10 term, in PySCF, with all electrons in x2c-TZVPPall and diffuse functions. The polarisability is the electronic part alone, from the dipole in small static fields."}, "checks_against_measurements": ["On 1 measured peak cross section of a transition metal's compound, BEB on Hartree–Fock's levels is off by 0.30 Å² (2.0%), but that is too few to judge. BEB on G₀W₀'s levels is off by 9.7%.", "The rates, and the cross sections away from the peak, aren't checked.", "On 23 measured first photoelectron bands of transition metals' compounds (mostly closed shells), G₀W₀ is off by a mean of 0.25 eV (2.6%) and at most 0.7 eV, which passes the limit of 5% that was set beforehand. Their deeper levels aren't checked.", "On 16 measured polarisabilities (of hydrides, halides, three metallocenes and OsO4), ωB97M-V is off by a mean of 0.31 Å³ (3.6%), which passes the limit of 6% that was set beforehand, as do its trends. It had no case like this one, so this counts as unchecked."], "doubts": ["Some of these results are doubtful; see the notes after them."], "vertical_ionisation_energy_eV": {"ωB97M-V": 10.5, "PBE0-D3(BJ)": 10.5, "r²SCAN-D4": 10.36, "B2GP-PLYP-D3(BJ)": 11.33, "CCSD(T)": 10.59}, "Hartree–Fock_orbitals_[binding_eV,kinetic_eV,electrons]": [[11.1, 23.7, 2, "moved to the ionisation energy"], [11.2, 22.1, 1, "moved to the ionisation energy"], [11.3, 17.6, 1], [12.4, 21.8, 1], [12.5, 25.0, 1], [13.4, 57.9, 1], [14.4, 88.4, 1], [14.5, 77.7, 1], [14.7, 87.5, 1], [16.3, 106.9, 1], [16.3, 191.5, 1], [17.0, 187.8, 1], [19.6, 219.9, 1], [20.9, 181.8, 2], [20.9, 223.9, 1], [21.9, 211.5, 1], [27.4, 14.1, 1], [27.4, 16.6, 1], [31.9, 79.5, 1], [36.5, 84.7, 1], [78.9, 113.7, 3], [88.8, 116.3, 3], [122.8, 60.1, 1], [131.3, 61.0, 1], [559.9, 794.5, 2]], "BEB_cross_section_Å²": {"12 eV": 0.367, "15 eV": 1.47, "20 eV": 3.29, "30 eV": 5.64, "50 eV": 7.55, "70 eV": 7.98, "100 eV": 7.84, "200 eV": 6.49, "500 eV": 4.05, "1000 eV": 2.55}, "its_peak": {"eV": 76, "Å²": 7.99}, "BEB_rate_coefficient_for_Maxwellian_electrons_m³_per_s": {"kT = 2 eV": {"value": 2.2e-16, "with_the_methods'_highest_and_lowest_ionisation_energies": [1.5e-16, 2.3e-16]}, "kT = 3 eV": {"value": 1.8e-15, "with_the_methods'_highest_and_lowest_ionisation_energies": [1.5e-15, 1.9e-15]}, "kT = 5 eV": {"value": 1.2e-14, "with_the_methods'_highest_and_lowest_ionisation_energies": [1e-14, 1.2e-14]}, "kT = 10 eV": {"value": 5.8e-14, "with_the_methods'_highest_and_lowest_ionisation_energies": [5.3e-14, 5.9e-14]}}, "on_G₀W₀'s_levels": {"G₀W₀_levels_[binding_eV,kinetic_eV,electrons,make-up]": [[10.8, 24.7, 2, "84% Br 4p"], [10.8, 36.8, 2, "90% Br 4p"], [11.8, 38.2, 1, "65% Br 4p, 27% O 2p"], [12.2, 32.2, 1, "72% Br 4p, 22% O 2p"], [12.2, 215.0, 1, "100% Co 3d"], [12.3, 95.8, 1, "44% O 2p, 24% Co 3d"], [12.5, 106.3, 2, "48% Co 3d, 40% O 2p"], [12.6, 94.2, 2, "76% O 2p"], [13.9, 77.1, 1, "47% O 2p, 23% Br 4p"], [14.4, 221.4, 1, "100% Co 3d"], [15.4, 225.2, 1, "100% Co 3d"], [15.9, 181.3, 2, "80% Co 3d"], [16.3, 162.2, 1, "63% Co 3d, 25% O 2p"], [23.8, 15.0, 2, "94% Br 4s"], [27.8, 82.2, 1, "87% O 2s"], [30.2, 85.9, 1, "89% O 2s"], [70.1, 113.8, 3, "100% Co 3p", "DFT's"], [74.5, 115.6, 3, "100% Co 3p", "DFT's"], [108.3, 59.9, 1, "99% Co 3s", "DFT's"], [112.5, 60.6, 1, "99% Co 3s", "DFT's"], [524.1, 793.9, 2, "100% O 1s", "DFT's"]], "BEB_cross_section_Å²": {"12 eV": 0.284, "15 eV": 1.49, "20 eV": 3.44, "30 eV": 6.0, "50 eV": 8.19, "70 eV": 8.76, "100 eV": 8.74, "200 eV": 7.4, "500 eV": 4.69, "1000 eV": 2.96}, "its_peak": {"eV": 82, "Å²": 8.83}, "BEB_rate_coefficient_for_Maxwellian_electrons_m³_per_s": {"kT = 2 eV": 2.1e-16, "kT = 3 eV": 1.8e-15, "kT = 5 eV": 1.2e-14, "kT = 10 eV": 6.2e-14}, "agreement": "Its first level, at 10.77 eV, is within 1% of ωB97M-V's vertical ionisation energy without its spin–orbit shift. Its peak is 10% above that on Hartree–Fock's levels, and its rate at kT = 3 eV is within 1% of theirs."}, "in_ωB97M-V": {"dipole_moment_D": 0.02, "mean_polarisability_Å³": 8.34}, "atoms_in_ωB97X-D3(BJ)_Å": "Co 0.000 0.000 0.000; O -1.186 0.579 0.934; Br 1.658 -0.821 -1.310", "notes_on_the_results": {"doubts": ["The double hybrid lies 0.83 eV outside the other functionals' range for the vertical ionisation energy. Either side may be wrong, as where one determinant describes a species badly.", "In ωB97M-V, CoOBr⁺ at the neutral's structure is a mixture of spins (⟨S²⟩ is 4.66, against 3.75 for a pure quartet), and no energy is corrected for that."]}, "run_times": ["ωB97X-D3(BJ) relaxations of a neutral species, with its vibrations, and its single points in four functionals and with spin–orbit coupling, and its ions at that structure, its Hartree–Fock orbitals and its dipole in small fields, in PySCF (3 atoms): 1,483 s on 4 vCPUs (AMD EPYC).", "ωB97X-D3(BJ) single points of a neutral and its cation, with the neutral's Hartree–Fock orbitals and G0W0 levels, in PySCF (3 atoms): 52 s on 4 vCPUs (AMD EPYC)."]}